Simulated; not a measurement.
{"formula": "NbPd5P", "space_group": "P4/mmm", "property": "magnetic ground state among collinear orders", "method": {"name": "r²SCAN", "program": "dft", "known_error": "On metals with no moment on V to Ni or in an f shell in our tests, it told rightly whether a magnet has a net moment or is an antiferromagnet in 4 of 7, gave moments to 7 of 18 that have no magnetic order, and made weak magnets' moments several times too large. Its competing phases and elements may have used any of our builds. Put on one zero, their energies agreed within 0.13 meV per atom in nine of ten, but about one magnetic run in fifty ended in another state."}, "notes": ["The moments are spins alone, and a site's is that within a sphere whose radius is about 0.4 of its atom's shortest bond.", "The polarisation is averaged over about 0.1 eV."], "caution": "Some of these results are doubtful; see the notes after them.", "values": {"magnetic_order": "ferromagnetic", "kind_of_order_is_decided_in_this_method": false, "net_moment_μB_per_formula_unit": 0.3, "magnetisation_T": 0.032, "site_moments_μB": {"Nb": 0.19}, "spin_polarisation_at_fermi_level_percent": 21}, "structure": {"cell": {"a": 3.951, "c": 6.854}, "sites": [["Nb", "1a", 0, 0, 0], ["Pd", "1c", 0.5, 0.5, 0], ["Pd", "4i", 0, 0.5, 0.2892], ["P", "1d", 0.5, 0.5, 0.5]], "relaxed_in": "r²SCAN", "starting_structure": "a calculated one from the Alexandria database"}, "ground_state": {"method": "r²SCAN", "program": "dft", "energy_above_hull_meV_per_atom": 75}, "notes_on_the_results": {"notes": ["The magnetic order is undecided, since the lowest states are too close to rank with confidence. The values are for one of them. DFT often gives a metal weak moments that the real one lacks, so this one's may not be real.", "This is the lowest state found from nine collinear starts. With the full k-points, and relaxed only where that promised a gain, the best other state, which has no moments, lies 0.6 meV per Nb higher."]}}